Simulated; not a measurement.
{"formula": "CuSe2O5", "space_group": "C2/c", "property": "lattice thermal conductivity", "of": {"temperature_K": 600}, "method": {"name": "the phonons' Boltzmann equation with three-phonon, four-phonon and isotope scattering but none by spins, and wave-like tunnelling between branches, on forces from r²SCAN+rVV10", "program": "The DFT code, phono3py 4.13 and FourPhonon 1.3, with our own scripts for the force constants", "known_error": "In our tests near 300 K, some in PBEsol, crystals that were too anharmonic for this method or had imaginary modes came out at 0.3 to 4 times the measured value."}, "notes": ["The forces are those of the antiferromagnetic state that was calculated, at 0 K. Heat that the spins carry is left out, and so is their scattering of phonons. That scattering would lower the lattice's part, above all where the spins are disordered. In our test at 300 K, MnF₂, MnO and MnTe, and NiO and Fe₂O₃ with a U, came out at 0.7 to 1.4 times their measured conductivities, but Cr₂O₃ at 3.4 times.", "An element's sites are numbered in the order in which the structure lists them.", "Wavevectors q are in the reciprocal axes of the conventional cell.", "The remaining notes are on the crystal's structure and ground state.", "Without a U, the gap in r²SCAN+rVV10 of a compound with moments on an open d shell can be several times too narrow.", "r²SCAN+rVV10 can choose the wrong magnetic order, or give one to a crystal that really has none."], "caution": "Some of these results are doubtful; see the notes after them.", "values": {"conductivity_W_per_m_K": null}, "structure": {"cell": {"a": 12.251, "b": 4.916, "c": 7.763, "beta": 112.13}, "sites": [["Cu", "4a", 0, 0, 0], ["Se", "8f", 0.1417, 0.4395, 0.3323], ["O", "4e", 0, 0.6198, 0.25], ["O", "8f", 0.1261, 0.2307, 0.1549], ["O", "8f", 0.1268, 0.2298, 0.4937]], "relaxed_in": "r²SCAN+rVV10", "starting_structure": "a measured one from the Crystallography Open Database"}, "ground_state": {"method": "r²SCAN+rVV10", "program": "dft", "energy_above_hull_meV_per_atom": 0, "magnetic_order": "antiferromagnetic"}, "notes_on_the_results": {"notes": ["The conductivity isn't settled, since at 600 K the calculated widths of its phonons are on average 8.8% of their frequencies, and we trust this perturbation theory only up to 8%. Without four-phonon scattering, whose calculated rates are unsure once they are so high, the mean width would be 5.4%. The fitted force constants give no imaginary phonon.", "Much of the heat would pass by tunnelling between modes, which this method overestimates in a crystal of weakly bound layers, chains or molecules. The solution itself came to 1.13 W/(m K), as a mean over directions. That and the figures below may be far off, and count as no values. In our tests, crystals that were too anharmonic mostly came out at 0.4 to 0.9 times their measured conductivities, but CuI at 4 times. The force constants were fitted to the forces in 46 randomly displaced supercells, with Born charges found by perturbation theory with PBEsol+U, on the crystal as relaxed in that, with a U of 7 eV on Cu.", "By direction, the solution came to 1.05 W/(m K) along a, 1.04 along b and 1.41 along c, and its principal values are 0.94, 1.04 and 1.42. The lowest lies 6° from the normal to b and c. The lowest isn't settled, since much of it is tunnelling between modes, which this method overestimates across weakly bound layers or chains. The middle principal value, 1.04, may be too high, since 40% of it is tunnelling between modes, which this method overestimates across weakly bound chains or molecules.", "The heat capacity is 2.82 MJ/(m³ K). In displacements as large as classical thermal motion's, the cubic forces are 22% of the harmonic ones. The strongest bonds set that figure, which says little of a loosely held atom. Over all the modes, most of which carry little heat, the phonons' widths are on average 8.8% of their frequencies, and would be 5.4% without four-phonon scattering. Four-phonon collisions make 32% of the scattering of those that carry the heat.", "Half of the heat is carried by phonons below 50 cm⁻¹, and nine tenths below 392, in a spectrum that reaches 882 and whose widest gap runs from 589 to 728. Half is carried by free paths of over 3.7 nm, in modes that hold 1.5% of the heat capacity. Half is carried by phonons that are faster than 1.9 km/s, and half by those that live longer than 1.8 ps. These medians follow whichever modes still carry the heat, so more scattering can raise them.", "By frequency, in steps of 100 cm⁻¹ from zero, the shares of the heat are 70, 11, 6, 4, 1 and 4%, with 4% above 600. By branch, counted from the lowest at each wavevector, the first 6 carry 18, 24, 18, 2, 3 and 3%, and the other 42 together 32%.", "These are the 8 modes with the largest shares of the heat on this mesh of 378 wavevectors, each with its number of equivalent wavevectors, its frequency, speed and lifetime, and their joint share: branch 2 at q = (0, 1/9, 1/7), ×4, 22 cm⁻¹, 2.3 km/s, 8.5 ps, 2.0%; branch 3 at q = (0, 0, 1/7), ×2, 21 cm⁻¹, 3.2 km/s, 9.3 ps, 2.0%; branch 3 at q = (0, 1/9, 0), ×2, 26 cm⁻¹, 3.3 km/s, 6.7 ps, 1.9%; branch 3 at q = (1/3, 0, 0), ×2, 37 cm⁻¹, 3.4 km/s, 5.6 ps, 1.9%; branch 3 at q = (0, 1/9, 1/7), ×4, 37 cm⁻¹, 3.6 km/s, 3.4 ps, 1.9%; branch 1 at q = (0, 0, 1/7), ×2, 14 cm⁻¹, 2.2 km/s, 18 ps, 1.8%; branch 2 at q = (1/3, 0, 0), ×2, 21 cm⁻¹, 2.1 km/s, 14 ps, 1.8%; branch 3 at q = (1/3, 0, −1/7), ×2, 36 cm⁻¹, 3.4 km/s, 4.8 ps, 1.6%. The modes nearest Γ also stand for the longer waves that the mesh misses, so their shares, and those of the lowest frequencies, depend on the mesh. The four-phonon rates are sampled at random, so the lifetime and share of a mode that is scattered mostly that way can be far off.", "It would be 38% higher without four-phonon scattering, the same with one isotope of each element, and the same by relaxation times, which treat every collision as resisting the flow. Tunnelling between modes gives 38% of it, or 0.43 W/(m K), which is left out of the shares of the heat above. Our own correction for the longest sound waves, which phono3py's mesh samples poorly, gives 8% of the conductivity. In grains of 100 nm, whose walls scatter every phonon, it is 1.07 W/(m K), or 95% as much. Of the heat in those grains, tunnelling aside, half is carried below 54 cm⁻¹ and nine tenths below 428, and the lowest three branches carry 57%. Tunnelling isn't calculated again for the mean values without four-phonon scattering, with one isotope of each element and in grains, but is held at 0.43 W/(m K).", "By the fitted force constants, the lowest optical mode at Γ is 61 cm⁻¹, with 53% of its kinetic energy on Cu, 36% on O (17% on O3 and 16% on O2) and 11% on Se; and the lowest mode of the waves that double the cell, at q = (1/2, 1/2, 1/2), is 41 cm⁻¹, with 55% of its kinetic energy on Se, 33% on O (15% on O2 and 14% on O3) and 13% on Cu.", "At 600 K its phonons are strongly damped. Heat then also shifts their frequencies, which is left out, and can change the value by a third or more.", "A separate calculation of its harmonic spectrum, by frozen waves, found no imaginary mode at its own wavevectors."]}, "run_times": {"this_property": ["Drawing of randomly displaced supercells: 2 s on 4 vCPUs (Intel Xeon).", "r²SCAN+rVV10 single point, 50 runs (spin-polarised): from 30 s (96 atoms, 4 k-points) to 5.1 min (160 atoms, 12 k-points) on 16 vCPUs, summing to 80 min.", "PBEsol+U single point, 2 runs (32 atoms, 24 k-points, spin-polarised): 19 to 21 s each on 4 vCPUs (AMD EPYC).", "PBEsol+U search for the lowest filling of the orbitals (32 atoms, 9 k-points, spin-polarised, light settings): 14 s on 4 vCPUs (AMD EPYC).", "PBEsol+U relaxation, 2 runs (32 atoms, spin-polarised): 19 s (96 k-points, 2 steps) and 21 s (24 k-points, 10 steps) on 16 vCPUs (AMD EPYC).", "PBEsol+U single point with band energies, 3 runs (32 atoms, 96 k-points, spin-polarised): from 31 s (bands at 8 k-points) to 41 s (bands at 72 k-points) on 16 vCPUs, summing to 1.8 min.", "PBEsol+U DFPT permittivity and Born charges with their ground state (32 atoms, 36 k-points, 144-point k-mesh for the field's response in a reduced basis, spin-polarised): 12 min on 16 vCPUs (AMD EPYC).", "phono3py and FourPhonon, phonon Boltzmann transport with three-phonon scattering and randomly sampled four-phonon processes, after a fit of force constants to given forces (16 atoms, 378 three-phonon q-points): 4.5 min on 16 vCPUs (Intel Xeon).", "Together these used 26 vCPU-hours."]}}